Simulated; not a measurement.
{"formula": "In2SbAs", "space_group": "I-42d", "property": "surface energy and work function", "of": {"face": "(1 1 0)", "termination": "In, with SbAs at 0.10 Å beneath it as cut"}, "method": {"name": "r²SCAN+rVV10 on a slab", "program": "dft", "known_error": "In our r²SCAN tests, work functions were 0.2 eV too low on average and up to 0.7 (37 faces of 16 crystals), and five elements' mean surface energies within 21% of measurement; compounds' are untested."}, "notes": ["The surface stress is rough: in our test on one face of a metal, it went from 0.8 to 1.9 N/m with the mesh and the thickness.", "The cut breaks 3.6 In–As (2.65 Å) and 3.6 In–Sb (2.81 Å) bonds per nm², for the two new faces together.", "The slab is bare and stoichiometric. A learned potential (PET-OMat) chose its cut and starting positions, from which r²SCAN+rVV10 relaxed it. A reconstruction may have been missed, and no other thickness was tried.", "The values leave out spin–orbit coupling."], "caution": "Some of these results are doubtful; see the notes after them.", "values": {"surface_energy_J_per_m2": 0.61, "work_function_eV": null, "tensile_surface_stress_averaged_over_directions_N_per_m": 0.6, "outer_atoms_move_out_from_slab_middle_A": {"In": -0.59}}, "structure": {"cell": {"a": 6.307, "c": 12.569}, "sites": [["In", "8d", 0.2728, 0.25, 0.125], ["Sb", "4a", 0, 0, 0], ["As", "4b", 0, 0, 0.5]], "relaxed_in": "r²SCAN+rVV10", "starting_structure": "a calculated one from the Alexandria database", "slab": {"atoms": 24, "thickness_A": 13.4, "surface_cell": {"a": 7.71, "b": 7.71, "gamma": 109.3}}}, "ground_state": {"method": "r²SCAN+rVV10", "program": "dft", "energy_above_hull_meV_per_atom": 9, "magnetic_order": "none"}, "notes_on_the_results": {"notes": ["The crystal has next to no gap, but the slab has one of 0.84 eV, and its Fermi level is taken at the middle of that. So its levels are unreliable, and aren't given as values.", "The remaining notes are on the crystal's structure and ground state.", "In r²SCAN+rVV10, a gap as narrow as this crystal's is often half the real one, or less."]}, "run_times": {"this_property": ["The learned potential PET-OMat, first guess at the structure, which DFT may not use (8 atoms): 11 s on 4 vCPUs (AMD EPYC).", "The learned potential PET-OMat, screening and relaxations of candidate slabs, 3 runs (at most 112 atoms): from 43 s (1 face) to 3.6 min (13 faces) on 16 vCPUs, summing to 5.2 min.", "r²SCAN+rVV10 relaxation in a fixed cell, 3 runs (cell with vacuum): from 53 s (16 atoms, 36 k-points, 4 steps) to 3.3 min (48 atoms, 18 k-points, 7 steps) on 16 vCPUs (Intel Xeon), summing to 6.0 min.", "r²SCAN+rVV10 single point, 6 runs: from 32 s (8 atoms, 891 k-points) to 2.8 min (48 atoms, 36 k-points, cell with vacuum) on 16 vCPUs (Intel Xeon), summing to 9.6 min.", "r²SCAN+rVV10 single point with band energies, 3 runs (cell with vacuum): from 79 s (16 atoms, 81 k-points, bands at 16 k-points) to 3.4 min (48 atoms, 36 k-points, bands at 17 k-points) on 16 vCPUs, summing to 8.0 min.", "Together these used 7.7 vCPU-hours.", "These runs were for 3 cuts of its faces together."]}}